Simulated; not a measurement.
{"formula": "Ba(OH)Br", "space_group": "Pnma", "property": "point defect", "of": {"defect": "Se on Br's site"}, "method": {"name": "r²SCAN supercell at one k-point, searched from several starting structures in PBEsol, corrected for its size, and set against HSE06's band edges", "program": "VASP 6.6.1, with our DFT code for the band edges and the permittivity, and pydefect 0.10.1 for the correction", "known_error": "Twenty-four acceptors' levels were 0.26 eV from measured ones on average, and mostly too deep; formation energies were 0.5 eV off for Schottky and Frenkel pairs, nearly all in halides, and a like calculation of neutral oxygen vacancies was 0.8 eV off."}, "notes": ["Charges from +3 to −1 were calculated, in a supercell of 64 atoms whose images lie 11.6 Å apart. There, at one mean-value k-point, away from Γ, VASP relaxed 16 defect structures with PBEsol, and then, with r²SCAN, the best at each charge that the defect held. A relaxation stops, often at its first step in the second functional, once it is predicted to gain under 4 meV more in the first or 8 meV in the second, and that gain is counted. One that runs out of steps may have up to 50 meV left. The size correction (after Kumagai and Oba) uses a static permittivity of 7.3 to 12.3 by axis.", "Only the nearest neighbours are listed, so longer bonds may be left out.", "The remaining notes are on the crystal's structure and ground state.", "The gap in r²SCAN is typically 20 to 30% too narrow, by our tests."], "caution": "Some of these results are doubtful; see the notes after them.", "values": {"stable_charges": null, "transition_levels": null, "formation_energy_with_fermi_level_at_valence_band_top_eV": null, "formation_energy_with_fermi_level_in_mid_gap_eV": null}, "structure": {"cell": {"a": 7.606, "b": 4.391, "c": 10.523}, "sites": [["Ba", "4c", 0.1966, 0.25, 0.0919], ["O", "4c", 0.3612, 0.25, 0.4624], ["H", "4c", 0.2645, 0.25, 0.4032], ["Br", "4c", 0.4654, 0.25, 0.8227]], "relaxed_in": "r²SCAN", "starting_structure": "a calculated one from the Materials Project"}, "ground_state": {"method": "r²SCAN", "program": "our DFT code", "energy_above_hull_meV_per_atom": 0, "magnetic_order": "none"}, "notes_on_the_results": {"notes": ["The band edges are HSE06's, by our DFT code, 5.7 eV apart. Aligned by the mean electrostatic potential, HSE06's valence-band top lies 0.63 eV below r²SCAN's, and its conduction-band bottom 0.12 eV above r²SCAN's, whose gap is 5.00 eV with the supercell's settings. Unless it is said below, a deep level stays put while those edges move, so its depth changes by that edge's shift.", "The defect's levels aren't settled, since at a charge of +3 and +2 the whole cell rearranged. Started from the same rearrangement, the perfect supercell gains nothing that matters in PBEsol, so the rearrangement is the defect's own, and reaches too far for this cell.", "The study goes on without counting those runs of the defect, so none of the numbers below is settled. That leaves no calculated state at a charge of +3 and +2, though one there may be stable. It may lie far lower, so any formation energy below may be far too high, and any charge beyond those that were calculated is a guess. As the Fermi level rises through the gap, the defect's charge goes from +1 to 0, then −1. (+1/0) lies 1.48 eV above the valence-band top and 4.27 eV below the conduction-band bottom. (0/−1) lies 2.26 eV above the valence-band top and 3.49 eV below the conduction-band bottom. A missing state could only deepen the acceptor level.", "At a charge of −1, it has 2 H at 2.63 Å and 5 Ba at 3.34 to 3.38 Å, where Br had 2 H at 2.93 Å and 5 Ba at 3.50 Å. At a charge of 0, with one unpaired electron and 83% of the atoms' spin on one Se, it has 4 H at 2.89 to 3.64 Å and 5 Ba at 3.45 to 3.72 Å, where Br had 4 H at 2.93 to 3.83 Å and 5 Ba at 3.50 Å. At a charge of +1, it has 1 Br at 2.39 Å and 4 Ba at 3.49 to 3.57 Å, where Br had 2 H at 2.93 Å and 5 Ba at 3.50 Å (of which 1 Ba is now 4.17 Å away and 2 H are now 3.40 Å away), and lies 0.6 Å off the site, and one Br atom has moved 1.1 Å towards the defect's site.", "Formation energy, not settled: 0.45 eV with the Fermi level in mid-gap (−0.41 eV at the valence-band top and −2.42 eV at the conduction-band bottom), under the conditions of growth that favour the defect most, with chemical potentials, counted from the elements at 0 K, of −0.11 eV for Se and −1.63 eV for Br, in equilibrium with H₂ gas at 1000 K and 1 bar, solid BaSe from the Materials Project and solid BaSeO₃ from the Materials Project. Where the energy is below zero, the defect would form until it had moved the Fermi level.", "At a charge of 0 the defect can capture an electron from the conduction-band bottom, which frees 3.49 eV. Its luminescence isn't settled, since its levels aren't, so these numbers are only for information. The atoms then move, by 7.7 amu^½ Å in mass-weighted distance, and give 0.97 eV to phonons, so the emission peaks at 2.52 eV. Of that relaxation, 0.40 eV is the correction for the cell's size, mostly for the ions' polarisation beyond it. The motion and its forces are only those within the cell. By the forces that set off that motion, the phonons' mean energy is 43 meV, and so the Huang–Rhys factor is 23. That makes the band 0.48 eV wide at half its height in the cold, and 0.58 eV at 300 K. The two states' parabolas cross 1.6 eV up, which is the classical barrier to capture without light. Any error in HSE06's gap passes into these energies.", "At a charge of +3 and +2 at least one starting structure didn't settle, or rearranged the whole cell, and is left out.", "These further numbers aren't settled. States at a charge of +3 and +2 aren't counted, since the whole cell rearranged. If they are counted, then by r²SCAN's own states, at +3, +2, +1, 0 and −1, (+3/+1) lies 1.11 eV above the valence-band top, and the uncounted state at a charge of +2 misses being stable by 0.53 eV."]}, "run_times": {"this_property": ["Our DFT code, r²SCAN single point (16 atoms, 36 k-points): 8 s on 4 vCPUs (AMD EPYC).", "Our DFT code, HSE06 single point (16 atoms, 20 k-points): 41 s on 16 vCPUs (AMD EPYC).", "Our DFT code, r²SCAN single point with band energies (16 atoms, 72 k-points, bands at 4 k-points): 14 s on 4 vCPUs (AMD EPYC).", "Our DFT code, r²SCAN DFPT Γ-point phonons, permittivity and Born charges with their ground state (16 atoms, 36 k-points, further k-points of its own for the field's response): 35 s on 16 vCPUs (AMD EPYC).", "pydefect, finite-size charge corrections, 19 runs: 1 to 4 s each on 4 vCPUs, summing to 38 s.", "Its runs, timed or not, include those on the perfect crystal, and any on an element, but not those behind its hull of competing phases."]}}